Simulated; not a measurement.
{"formula": "Fe3Ni", "space_group": "P4/mmm", "property": "orbital make-up of the electronic states", "method": {"name": "r²SCAN, with Löwdin's projections of the states", "program": "our DFT code", "known_error": "In our tests on 61 crystals, our DFT code and VASP agreed within 0.05 eV on a centre and 1 point on a share nine times in ten, but another choice of orbitals often changes a share by 10 to 60% of itself, and typically moves a centre by 0.1 eV, or by 0.3 for an early metal's d and 0.7 for a metal's p."}, "notes": ["Our DFT code projects the states on free atoms' orbitals, made orthogonal by Löwdin's method, and our own script averages over energy, so counts and shares are approximate.", "A shell's centre is the mean energy of the middle 80% of its filled states, over all its element's atoms, and its marks are the means around their 10% and 90% points. Its count includes its share of the bonds, so a formally empty shell has one too.", "Energies are from the Fermi level, and states are counted down to −12 eV. A shell may have gaps between its marks, so its centre is a mean and needn't be a level. Weight in a distant band can pull a mark far out, and the centre too.", "Densities of states are of both spins, and are converged to about 5%, except beside narrow peaks and in dips. Those at the Fermi level are averaged over about 0.1 eV, so beside a steep edge they take in its tail.", "The rest of the states lies in shells that aren't named, such as most elements' outer s, or in no orbital, as between the atoms. Most metals' empty p shells aren't projected on, so their neighbours' counts and shares take in part of that weight.", "The remaining notes are on the crystal's structure and ground state.", "r²SCAN puts the magnetic metals Cr, Fe and Co too low in energy beside many of their compounds, so one that has been made can seem unstable, most of all where that element is among its competing phases.", "r²SCAN can give a metal moments that are too large, or that the real one lacks, and can choose the wrong order."], "caution": "The crystal's structure or ground state is in some doubt; see the notes after the results.", "values": {"filled_shells": {"Fe 3d": {"electrons_per_atom": 6.7, "centre_eV": -2.74, "lower_mark_eV": -4.8, "upper_mark_eV": -0.9}, "Ni 3d": {"electrons_per_atom": 8.8, "centre_eV": -2.37, "lower_mark_eV": -4.3, "upper_mark_eV": -1.0}}, "states_at_the_fermi_level_per_eV_per_atom": 0.64, "mean_states_per_eV_per_atom_in_ranges_from_the_fermi_level": {"−1.5 to 0 eV": 1.29, "−0.3 to 0 eV": 0.85, "0 to 0.3 eV": 0.56, "0 to 1.5 eV": 0.74}, "shares_at_the_fermi_level_percent": {"Fe 3d": 71, "Ni 3d": 13, "the rest": 17}, "states_at_the_fermi_level_per_eV_per_atom_of_its_element": {"Fe 3d": 0.6, "Ni 3d": 0.32}}, "structure": {"cell": {"a": 2.498, "c": 7.431}, "sites": [["Fe", "1a", 0, 0, 0], ["Fe", "2h", 0.5, 0.5, 0.2623], ["Ni", "1b", 0, 0, 0.5]], "relaxed_in": "r²SCAN", "starting_structure": "a calculated one from the Alexandria database"}, "ground_state": {"method": "r²SCAN", "program": "our DFT code", "energy_above_hull_meV_per_atom": 42, "magnetic_order": "ferromagnetic"}, "notes_on_the_results": {"notes": ["Within 1.5 eV of the Fermi level the density of states, per eV and atom and averaged over about 0.1 eV, is highest (2.69) at −1.30 eV. Within 1.5 eV of the Fermi level it is lowest (0.47) at +0.70 eV.", "The remaining notes are on the crystal's structure and ground state.", "Another structure of this formula, one built by analogy with a form of Fe₃Co, in space group P4/mmm too but with its atoms arranged differently, lies 18 meV per atom below the crystal."]}, "run_times": {"this_property": ["Our DFT code, r²SCAN single point with density of states (4 atoms, 980 k-points, 6,084-point k-mesh for the density of states, spin-polarised): 83 s on 4 vCPUs (Intel Xeon)."]}}